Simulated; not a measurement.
{"formula": "YRh", "space_group": "Pm-3m", "property": "relaxed structure and ground state", "method": {"name": "PBE", "program": "dft", "in_general": "The crystal is relaxed with density functional theory in a plane-wave PAW code, using PBE, a GGA functional, with spin. DFT starts from a learned potential's guess (PET-MAD or PET-OMat) where that lies near the starting structure, and from the starting structure too where the guess goes far. A few collinear magnetic orders are tried wherever a moment survives, and the relaxation keeps the starting symmetry unless such an order lowers it. All this is at 0 K, for perfectly ordered crystals, without zero-point energy, spin–orbit coupling, a Hubbard U or long-range dispersion forces."}, "values": {"volume_Å3_per_atom": 20.24, "density_g_per_cm3": 7.87, "formation_energy_eV_per_atom": -0.833, "band_gap_eV": 0.0, "magnetic_order": "none"}, "structure": {"cell": {"a": 3.434}, "sites": [["Y", "1a", 0, 0, 0], ["Rh", "1b", 0.5, 0.5, 0.5]], "relaxed_in": "PBE", "starting_structure": "a measured one from the Crystallography Open Database", "before_relaxation": {"space_group": "Pm-3m", "cell": {"a": 3.407}, "sites": [["Y", "1a", 0, 0, 0], ["Rh", "1b", 0.5, 0.5, 0.5]]}}, "measured": ["Measured at an unlisted temperature: a = 3.407 Å (Dwight et al., Acta Crystallographica 18, 835, 1965; COD 2310893). The relaxed volume is 2.4% larger."], "notes_on_the_results": {"notes": ["Relaxed YRh: space group Pm-3m, 2 atoms in the primitive cell, 20.24 Å³ per atom, 7.87 g/cm³", "Neighbours: Y has 8 Rh at 2.97 Å and 6 Y at 3.43 Å. Rh has 8 Y at 2.97 Å and 6 Rh at 3.43 Å.", "Formation energy: −0.833 eV per atom, from hcp Y (space group P6_3/mmc) and fcc Rh (space group Fm-3m).", "Magnetism: no moments. No lower state came from starting with parallel spins.", "Band gap (PBE): none, so it is a metal. The density of states at the Fermi level, averaged over about 0.1 eV, is 0.49 per eV per atom."]}, "run_times": {"this_calculation": ["PBE single point, 4 runs (2 atoms): from 2 s (1,372 k-points, light settings) to 3 s (1,372 k-points, spin-polarised, light settings) on 4 vCPUs (AMD EPYC), summing to 11 s.", "PBE relaxation, 2 runs (2 atoms): 4 s (2,916 k-points, 4 steps) and 4 s (5,324 k-points, 2 steps) on 4 vCPUs (AMD EPYC).", "PBE single point with band energies (2 atoms, 1,024 k-points, bands at 190 k-points): 3 s on 4 vCPUs (AMD EPYC).", "Together these used 88 vCPU-seconds."]}}